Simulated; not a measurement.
{"formula": "GaN", "crystal": "GaN", "space_group": "P6_3mc", "property": "how much a point defect lowers the lattice thermal conductivity", "of": {"defect": "Bi on Ga's site", "site": "2b (0.3333, 0.6667, 0)", "charge": 0, "unpaired_electrons": 0, "guest's_distance_from_that_site_in_r²SCAN_Å": 0.02, "masses_amu": {"Bi": 209.0, "Ga": 69.7}, "1e20_per_cm3_as_percent_of_the_atoms": 0.11}, "series": ["Defects on Ga's site in GaN, at a charge of 0, as scatterers of heat", "Bi on Ga's site in GaN, at each charge, as a scatterer of heat", "Bi on Ga's site in different crystals, at a charge of 0, as a scatterer of heat"], "method": {"programs": "VASP 6.6.1 for the forces, phono3py 4.13 for three-phonon scattering and the Boltzmann equation, FourPhonon 1.3 for four-phonon scattering, and our own scripts for the sum over the three lowest branches, isotope scattering (by Tamura's formula), relaxations, force constants and T-matrix", "steps": ["The defect's spin and starting structure were taken from a separate search of ours in VASP, among several structures. By that search's energies in r²SCAN, set against HSE06's band edges, this is its stable charge for Fermi levels from 1.96 to 3.21 eV above the valence-band top, in a gap of 3.21 eV.", "It was relaxed in r²SCAN in supercells of 72 and 192 sites, and from r²SCAN's structure in HSE06 and in PBEsol in 72, each at that method's own lattice constants. Since one k-point can distort a defect in the small supercell, r²SCAN relaxed it there with 3 symmetric ones, and the force that one alone then leaves was taken out of the other two methods' relaxations. Its distances and stretching constants are given for the large supercell in r²SCAN, and for the small one in the other two.", "In each of those, force constants were calculated for the guest and its first neighbours, and for any far-moved or spin-bearing atoms and their neighbours, by moves of ±0.02 Å, with symmetry used for equivalent atoms. In r²SCAN's small supercell that was done for the nearest 18 atoms, out to about the second neighbours, and every method takes the outer ones' part from there. HSE06 and PBEsol take the change from the small supercell to the large one from r²SCAN. Further out, to about 9 Å, the change in the force constants comes from the defect's strain and the pure crystal's third-order constants.", "Each phonon's rate of scattering is the T-matrix's, which holds to all orders for one defect in an endless crystal (after Mingo and others, 2010). It's averaged over the defect's orientations, multiplied by the concentration, and added to the phonon's other rates. A rate that is given for a frequency is a weighted mean over the phonons within about 12% of it, each scaled to it as the fourth power (or within about 20% and as the square, for the pure crystal's). So near a sharp resonance it can be far from the rate at that very frequency. Mass and bonds interfere, so their separate parts don't add up to the whole. A resonance here is a frequency at which one scattering channel's phase shift rises through an odd multiple of π/2, where that channel scatters as strongly as it can. It may be sharp or very broad, and is counted only if the shift goes on by at least 0.1π before it falls back. The shifts are found with the crystal's spectrum smoothed over about 0.2% of its highest frequency, so a resonance that needs a sharper feature of that spectrum, such as a flat band's edge, isn't counted. In 200 tests on coarser grids of frequencies and wavevectors, 96% gave the same result within 3%. In the others the lowest resonance moved by up to 60%, or was found on only one grid.", "The pure crystal was relaxed in each method, at 0 K and with no thermal expansion. HSE06's was relaxed in r²SCAN with the hybrid's change in the forces and stress added, as found in a supercell of 72 atoms.", "Its harmonic force constants come from moving each atom by ±0.02 Å, in r²SCAN in a supercell of 192 atoms. HSE06's and PBEsol's are those, plus the method's own difference from r²SCAN in 72 atoms. Each supercell has one k-point, away from Γ, and a cutoff of 420 eV. The dipoles' long-range part has VASP's Born charges in PBEsol, and the electronic permittivity in r²SCAN from our DFT code. It's multiplied by 1.05 in HSE06 and 0.91 in PBEsol, as fitted to their distant force constants.", "Its third- and fourth-order constants were fitted to the forces in small, randomly shaken supercells, in r²SCAN and in PBEsol. HSE06 has no fit of its own. It takes r²SCAN's, with the third order multiplied by 0.99, the ratio of the two methods' cubic forces in one shaken supercell.", "The conductivity is the lattice's alone, with three-phonon, four-phonon and natural isotope scattering, and is a mean over directions unless one is named. Relaxation times were summed over a mesh of 10,935 wavevectors, except in the three lowest branches, which our own script summed over 6,000 distinct ones that crowd towards Γ. There the three- and four-phonon rates are interpolated, with the three-phonon ones near Γ calculated on meshes two and four times as fine. For longer waves than were calculated, both are taken to fall as the square of the frequency. What the full solution of the Boltzmann equation adds to the relaxation times' result was taken from a mesh of 2,025 wavevectors, and the tunnelling between branches was added."], "known_error": "This method missed our pass mark against measurements at 300 K. For 11 impurities that give few free carriers, r²SCAN's added thermal resistivity is typically off by a factor of 1.6, either way, where the mark was 1.5. The worst three are off by 2.5 to 3, and the conductivity itself typically by 22%. Of 21 pairs of their samples that differ clearly, 15 are in the right order. A twelfth impurity gave no result. The change in the force constants is cut off beyond the nearest atoms, in every method alike. Against r²SCAN's own forces for a frozen sound wave, on ten dopants, that put the bonds' part of the scattering off by about 10% in the middle of the acoustic band, and by a typical factor of 1.5 (2.7 at worst) at the lowest frequencies tested, either way. Against published calculations of 12 defects, r²SCAN's added resistivity is within 40% for nine. For three shallow dopants it's about two to four times smaller than theirs, which we haven't explained."}, "results": {"r²SCAN": {"mean_conductivity_at_300_K_W_per_m_K": {"pure": 236, "1e17 per cm³": 234, "1e18 per cm³": 219, "1e19 per cm³": 169, "1e20 per cm³": 78.1, "1e21 per cm³": 22.2}, "defects_per_cm3_that_lower_it_by": {"a tenth": 1.5e+18, "half": 3.7e+19}, "with_1e20_defects_per_cm3": {"fall_at_300_K_percent": 67, "added_thermal_resistivity_at_300_K_m_K_per_kW": 8.6, "conductivity_at_300_K_with_part_of_the_scattering_W_per_m_K": {"the change of mass alone": 102, "the change of the bonds alone": 103}, "other_conductivities_W_per_m_K": {"across c, at 300 K": {"pure": 234, "with_defects": 77.2}, "along c, at 300 K": {"pure": 241, "with_defects": 80.0}, "at 200 K": {"pure": 388, "with_defects": 97.5}, "at 400 K": {"pure": 169, "with_defects": 66.2}, "at 600 K": {"pure": 106, "with_defects": 51.1}, "with boundaries that limit free paths to 20 nm, at 300 K": {"pure": 21.3, "with_defects": 16.1}, "with boundaries that limit free paths to 100 nm, at 300 K": {"pure": 61.5, "with_defects": 33.4}, "with boundaries that limit free paths to 1000 nm, at 300 K": {"pure": 147, "with_defects": 52.1}}, "below_which_half_of_the_heat_is_carried_by_relaxation_times_at_300_K": {"frequency_THz": {"pure": 3.5}, "free_path_nm": {"pure": 350}}, "mean_scattering_rates_of_phonons_at_300_K_per_ns": {"1 THz": {"by_the_defects": 0.76, "by_their_mass_alone": 0.21, "by_their_bonds_alone": 0.33, "in_the_pure_crystal": 1.3}, "1.5 THz": {"by_the_defects": 9.3, "by_their_mass_alone": 1.4, "by_their_bonds_alone": 2.0, "in_the_pure_crystal": 2.2}, "2 THz": {"by_the_defects": 230, "by_their_mass_alone": 6.7, "by_their_bonds_alone": 9.5, "in_the_pure_crystal": 3.9}, "3 THz": {"by_the_defects": 89, "by_their_mass_alone": 140, "by_their_bonds_alone": 150, "in_the_pure_crystal": 12}, "4 THz": {"by_the_defects": 56, "by_their_mass_alone": 69, "by_their_bonds_alone": 87, "in_the_pure_crystal": 30}, "6 THz": {"by_the_defects": 52, "by_their_mass_alone": 34, "by_their_bonds_alone": 35, "in_the_pure_crystal": 27}}}, "lowest_resonance": {"frequency_THz": 2.1}, "the_guest's_neighbours": [{"to": "3 N", "distance_Å": 2.27, "stretching_constant_eV_per_Å2": 8.6}, {"to": "1 N", "distance_Å": 2.31, "stretching_constant_eV_per_Å2": 6.8}], "Ga's_neighbours_in_the_pure_crystal": [{"to": "4 N", "distance_Å": 1.95, "stretching_constant_eV_per_Å2": 8.2}], "principal_stiffnesses_against_moving_that_atom_alone_eV_per_Å2": {"Bi": [18.3, 18.9, 18.9], "Ga in the pure crystal": [18.7, 19.2, 19.2]}}, "HSE06": {"mean_conductivity_at_300_K_W_per_m_K": {"pure": 234, "1e17 per cm³": 232, "1e18 per cm³": 216, "1e19 per cm³": 166, "1e20 per cm³": 76.7, "1e21 per cm³": 21.8}, "defects_per_cm3_that_lower_it_by": {"a tenth": 1.4e+18, "half": 3.6e+19}, "with_1e20_defects_per_cm3": {"fall_at_300_K_percent": 67, "added_thermal_resistivity_at_300_K_m_K_per_kW": 8.8, "conductivity_at_300_K_with_part_of_the_scattering_W_per_m_K": {"the change of mass alone": 104, "the change of the bonds alone": 95.4}, "other_conductivities_W_per_m_K": {"across c, at 300 K": {"pure": 235, "with_defects": 76.7}, "along c, at 300 K": {"pure": 234, "with_defects": 76.9}, "at 200 K": {"pure": 390, "with_defects": 96.0}, "at 400 K": {"pure": 167, "with_defects": 64.9}, "at 600 K": {"pure": 104, "with_defects": 49.9}, "with boundaries that limit free paths to 20 nm, at 300 K": {"pure": 21.5, "with_defects": 16.3}, "with boundaries that limit free paths to 100 nm, at 300 K": {"pure": 60.9, "with_defects": 33.3}, "with boundaries that limit free paths to 1000 nm, at 300 K": {"pure": 144, "with_defects": 50.9}}, "below_which_half_of_the_heat_is_carried_by_relaxation_times_at_300_K": {"frequency_THz": {"pure": 3.4}, "free_path_nm": {"pure": 370}}, "mean_scattering_rates_of_phonons_at_300_K_per_ns": {"1 THz": {"by_the_defects": 0.96, "by_their_mass_alone": 0.2, "by_their_bonds_alone": 0.44, "in_the_pure_crystal": 1.2}, "1.5 THz": {"by_the_defects": 15, "by_their_mass_alone": 1.3, "by_their_bonds_alone": 2.9, "in_the_pure_crystal": 2.1}, "2 THz": {"by_the_defects": 390, "by_their_mass_alone": 6.3, "by_their_bonds_alone": 16, "in_the_pure_crystal": 3.9}, "3 THz": {"by_the_defects": 76, "by_their_mass_alone": 130, "by_their_bonds_alone": 210, "in_the_pure_crystal": 12}, "4 THz": {"by_the_defects": 55, "by_their_mass_alone": 77, "by_their_bonds_alone": 80, "in_the_pure_crystal": 30}, "6 THz": {"by_the_defects": 54, "by_their_mass_alone": 35, "by_their_bonds_alone": 39, "in_the_pure_crystal": 29}}}, "lowest_resonance": {"frequency_THz": 2.0}, "the_guest's_neighbours": [{"to": "3 N", "distance_Å": 2.23, "stretching_constant_eV_per_Å2": 9.7}, {"to": "1 N"}], "Ga's_neighbours_in_the_pure_crystal": [{"to": "3 N", "distance_Å": 1.94, "stretching_constant_eV_per_Å2": 8.1}, {"to": "1 N", "distance_Å": 1.95, "stretching_constant_eV_per_Å2": 7.6}], "principal_stiffnesses_against_moving_that_atom_alone_eV_per_Å2": {"Bi": [18.3, 19.1, 19.1], "Ga in the pure crystal": [18.4, 19.4, 19.4]}}, "PBEsol": {"mean_conductivity_at_300_K_W_per_m_K": {"pure": 221, "1e17 per cm³": 219, "1e18 per cm³": 205, "1e19 per cm³": 160, "1e20 per cm³": 76.0, "1e21 per cm³": 22.0}, "defects_per_cm3_that_lower_it_by": {"a tenth": 1.7e+18, "half": 4.1e+19}, "with_1e20_defects_per_cm3": {"fall_at_300_K_percent": 66, "added_thermal_resistivity_at_300_K_m_K_per_kW": 8.6, "conductivity_at_300_K_with_part_of_the_scattering_W_per_m_K": {"the change of mass alone": 98.2, "the change of the bonds alone": 99.5}, "other_conductivities_W_per_m_K": {"across c, at 300 K": {"pure": 220, "with_defects": 75.2}, "along c, at 300 K": {"pure": 223, "with_defects": 77.6}, "at 200 K": {"pure": 367, "with_defects": 95.9}, "at 400 K": {"pure": 157, "with_defects": 63.9}, "at 600 K": {"pure": 97.0, "with_defects": 48.6}, "with boundaries that limit free paths to 20 nm, at 300 K": {"pure": 20.6, "with_defects": 15.7}, "with boundaries that limit free paths to 100 nm, at 300 K": {"pure": 58.6, "with_defects": 32.6}, "with boundaries that limit free paths to 1000 nm, at 300 K": {"pure": 138, "with_defects": 50.7}}, "below_which_half_of_the_heat_is_carried_by_relaxation_times_at_300_K": {"frequency_THz": {"pure": 3.4}, "free_path_nm": {"pure": 350}}, "mean_scattering_rates_of_phonons_at_300_K_per_ns": {"1 THz": {"by_the_defects": 0.84, "by_their_mass_alone": 0.23, "by_their_bonds_alone": 0.34, "in_the_pure_crystal": 1.3}, "1.5 THz": {"by_the_defects": 11, "by_their_mass_alone": 1.5, "by_their_bonds_alone": 2.1, "in_the_pure_crystal": 2.4}, "2 THz": {"by_the_defects": 300, "by_their_mass_alone": 7.7, "by_their_bonds_alone": 10, "in_the_pure_crystal": 4.1}, "3 THz": {"by_the_defects": 73, "by_their_mass_alone": 160, "by_their_bonds_alone": 160, "in_the_pure_crystal": 13}, "4 THz": {"by_the_defects": 53, "by_their_mass_alone": 56, "by_their_bonds_alone": 73, "in_the_pure_crystal": 33}, "6 THz": {"by_the_defects": 49, "by_their_mass_alone": 33, "by_their_bonds_alone": 31, "in_the_pure_crystal": 29}}}, "lowest_resonance": {"frequency_THz": 2.1}, "the_guest's_neighbours": [{"to": "3 N", "distance_Å": 2.25, "stretching_constant_eV_per_Å2": 9.3}, {"to": "1 N", "stretching_constant_eV_per_Å2": 6.0}], "Ga's_neighbours_in_the_pure_crystal": [{"to": "4 N", "distance_Å": 1.95, "stretching_constant_eV_per_Å2": 7.9}], "principal_stiffnesses_against_moving_that_atom_alone_eV_per_Å2": {"Bi": [17.6, 18.2, 18.2], "Ga in the pure crystal": [17.7, 18.4, 18.4]}}}, "structure": {"host": {"cell_in_Å": {"r²SCAN": {"a": 3.189, "c": 5.193}, "HSE06": {"a": 3.184, "c": 5.18}, "PBEsol": {"a": 3.181, "c": 5.182}}, "sites_in_r²SCAN": [["Ga", "2b", 0.3333, 0.6667, 0.0], ["N", "2b", 0.3333, 0.6667, 0.3768]], "starting_structure": "a calculated one from the Materials Project"}, "the_guest's_place_in_r²SCAN_as_fractions_of_the_cell": [0.332, 0.666, 0.004], "nearby_atoms_in_r²SCAN_in_Å_from_the_guest_with_x_along_a_and_y_in_the_plane_of_a_and_b": [["Bi", 0.0, 0.0, 0.0], ["N", 1.85, -1.06, -0.78], ["N", 0.01, 2.13, -0.78], ["N", -1.84, -1.06, -0.78], ["N", 0.0, 0.0, 2.31], ["N", 0.0, 0.0, -3.22], ["Ga", 1.64, -2.81, -0.02], ["Ga", -3.25, -0.01, -0.02], ["Ga", -1.63, -2.81, -0.02], ["Ga", 1.63, -0.94, 2.67], ["Ga", -1.62, 2.83, -0.02], ["Ga", 3.26, -0.01, -0.02], ["Ga", 1.62, 2.83, -0.02], ["Ga", -1.63, -0.94, 2.67], ["Ga", 0.0, 1.89, 2.67], ["Ga", 1.64, -0.95, -2.68], ["Ga", 0.0, 1.9, -2.68], ["Ga", -1.64, -0.95, -2.69]]}, "notes": {"on all the methods": ["These values are for this defect alone, spread at random, with no clusters or precipitates. The higher concentrations may be far more than the crystal can dissolve.", "Spin–orbit coupling is left out.", "In r²SCAN, the added resistivity at 1e20 per cm³ changes by 1.7% without the finest mesh of wavevectors, by relaxation times, and by 1.6% if the second neighbours' own force constants come from the strain alone.", "The pure crystal's own force constants and scattering rates were calculated once beforehand, in 599 core-hours, which the runs below leave out."]}, "run_times": ["r²SCAN relaxation in VASP, 3 runs (72 to 192 atoms): 899 to 3,921 s each on 32 vCPUs (AMD EPYC, Intel Xeon).", "r²SCAN relaxation in VASP (72 atoms): 120 s on 16 vCPUs (AMD EPYC).", "r²SCAN force constants in VASP, 2 runs (72 atoms): 1,740 to 1,890 s each on 16 vCPUs (AMD EPYC, Intel Xeon).", "the change in the force constants, and the supercell's stability, 4 runs: 1 to 2 s each on 4 vCPUs (AMD EPYC, Intel Xeon).", "r²SCAN force constants in VASP, 4 runs (192 atoms): 2,921 to 4,677 s each on 32 vCPUs (AMD EPYC, Intel Xeon).", "the T-matrix, and the Boltzmann equation in phono3py, 3 runs: 204 to 385 s each on 16 vCPUs (AMD EPYC, Intel Xeon).", "the scattering's phase shifts, for any resonances, 3 runs: 69 to 74 s each on 16 vCPUs (AMD EPYC, Intel Xeon).", "HSE06 relaxation in VASP (72 atoms): 732 s on 32 vCPUs (AMD EPYC).", "HSE06 force constants in VASP, 4 runs (72 atoms): 1,167 to 1,985 s each on 32 vCPUs (AMD EPYC, Intel Xeon).", "PBEsol relaxation in VASP (72 atoms): 212 s on 16 vCPUs (AMD EPYC).", "PBEsol force constants in VASP (72 atoms): 1,717 s on 16 vCPUs (AMD EPYC)."]}